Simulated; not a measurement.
{"formula": "CsAgFe2Br8", "space_group": "P-3", "property": "magnetic ordering temperature, exchange couplings and magnons", "method": {"name": "r²SCAN+U+rVV10 (U = 2.5 eV on Fe) fit to collinear orders' energies, with a classical Monte Carlo", "program": "The DFT code and UppASD 6.0.2", "known_error": "On oxides and fluorides with a U it was mostly too low, and came within a quarter of the measured ordering temperature for 7 of 9 in our first test but only 1 of 11 in a second, where it gave 0.1 to 2 times the measured one, and it was far too high for a ferromagnetic iodide."}, "notes": ["These values belong to the calculated collinear order, which may well not be the real one, and another order would have others.", "The couplings are from the energies of collinear orders, with the relaxed crystal held. 12 runs were made, in cells of up to 24 atoms. The k-meshes have 12 to 24 points.", "The Curie–Weiss temperature is much rougher than an ordering temperature, and can have the wrong sign where couplings compete.", "A coupling's neighbours are the number of such pairs that an atom of its first site has, on average.", "With the same couplings, quantum spins S would have mean-field and Curie–Weiss temperatures (S + 1)/S times as large as these classical ones.", "With a U the couplings and magnons may still be too strong. Classical spins order too low, which can hide that in the temperature.", "The remaining notes are on the crystal's structure and ground state.", "In our tests on five chlorides and bromides, the gap in r²SCAN with a U was up to 1.5 eV too narrow.", "r²SCAN+U+rVV10 can choose the wrong magnetic order, or give one to a crystal that really has none."], "caution": "Some of these results are doubtful; see the notes after them.", "structure": {"cell": {"a": 6.727, "c": 9.605}, "sites": [["Cs", "1a", 0, 0, 0], ["Ag", "1b", 0, 0, 0.5], ["Fe", "2d", "1/3", "2/3", 0.2532], ["Br", "2d", "1/3", "2/3", 0.0084], ["Br", "6g", -0.0054, 0.3356, 0.3262]], "relaxed_in": "r²SCAN+U+rVV10 (U = 2.5 eV on Fe)", "starting_structure": "a calculated one from the Alexandria database"}, "values": {"neel_temperature_K": null, "mean_field_temperature_K": null, "curie_weiss_temperature_K": -66, "model_keeps_the_order": null, "magnon_bandwidth_meV": null, "mean_spins_with_what_they_induce_μB": {"Fe": 5.0}, "chief_couplings": [{"pair": "Fe–Fe", "distance_Å": 6.13, "neighbours": 3, "spins": "33% opposed", "J_meV": -1.22}, {"pair": "Fe–Fe", "distance_Å": 6.23, "neighbours": 3, "spins": "67% opposed", "J_meV": -0.97}, {"pair": "Fe–Fe", "distance_Å": 6.73, "neighbours": 6, "spins": "67% opposed", "J_meV": -1.53}, {"pair": "Fe–Fe", "distance_Å": 9.1, "neighbours": 3, "spins": "opposed", "J_meV": -0.45}]}, "ground_state": {"method": "r²SCAN+U+rVV10", "program": "dft", "energy_above_hull_meV_per_atom": 3, "magnetic_order": "antiferromagnetic"}, "notes_on_the_results": {"notes": ["They are fitted to E = −Σ J e·e over pairs of unit vectors, so a positive J favours parallel spins. There are 5 couplings, out to 9.2 Å, which take in those of longer bonds. Of the couplings, 1 is too small to tell from none, and taken as none. The fit misses the energies by 0.34 meV per spin, where those energies span 11 meV per spin. So large a misfit could hide weak couplings that matter, so the results are rough.", "All of one atom's couplings add up to: Fe +4.17 meV. In such a sum each counts as positive where it favours this order. In the model, parallel spins lie 11 meV per spin above this order, with the structure held.", "Cooled in UppASD, the model ends in a spiral or canted state, 0.40 meV per spin below this order. That gain is 16.1% of the cooled state's energy. In that state the Fe–Fe pairs at 6.73 Å that are parallel in this order have a mean cosine of −0.94, and the Fe–Fe pairs at 6.73 Å that are opposed in this order have a mean cosine of −0.17. The gain is under twice what the fit misses its own energies by, so it doesn't show which state is really lower.", "In a classical Monte Carlo (UppASD) the cooled state orders at 6.0 K, against 19 K in mean field. Since that state isn't the collinear order that was calculated, neither of its temperatures is given as a value."]}, "run_times": {"this_property": ["r²SCAN+U+rVV10 single point, 10 runs (24 atoms, 12 k-points, spin-polarised): 8 to 23 s each on 16 vCPUs, summing to 2.6 min.", "r²SCAN+U+rVV10 single point, 2 runs (12 atoms, 24 k-points, spin-polarised): 15 to 20 s each on 4 vCPUs (Intel Xeon).", "UppASD, classical Heisenberg Monte Carlo temperature scan with the model's ground state (4 spins and 30 couplings per cell, supercells of some thousands of spins): 28 s on 16 vCPUs (Intel Xeon).", "Together these used 52 vCPU-minutes."]}}